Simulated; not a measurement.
{"formula": "Fe3Co", "space_group": "I4/mmm", "property": "magnetic ground state among collinear orders", "method": {"name": "r²SCAN", "program": "dft", "known_error": "On metals of V to Ni other than oxides and halides in our tests, it told rightly whether a magnet has a net moment or is an antiferromagnet in 82 of 96, made strong magnets' net moments 14% too large on average, and gave moments to 13 of 22 that have no magnetic order. Its competing phases and elements may have used one too. Put on one zero, their energies agreed within 0.13 meV per atom in nine of ten, but about one magnetic run in fifty ended in another state."}, "notes": ["The moments are spins alone, and a site's is that within a sphere whose radius is about 0.4 of its atom's shortest bond.", "A label such as Fe1 counts that element's sites, in the structure's order.", "Moments that are too large can reverse the polarisation's sign, as they do in iron.", "r²SCAN puts the magnetic metals Cr, Fe and Co too low in energy beside many of their compounds, so one that has been made can seem unstable, most of all where that element is among its competing phases.", "In our tests r²SCAN made most magnetic metals' net moments too large, a few by over half. A weak moment can be several times too large, and even a large one may not be real."], "caution": "Some of these results are doubtful; see the notes after them.", "structure": {"cell": {"a": 4.018, "c": 11.35}, "sites": [["Fe", "4c", 0, 0.5, 0], ["Fe", "4d", 0, 0.5, 0.25], ["Fe", "4e", 0, 0, 0.1237], ["Co", "4e", 0, 0, 0.3742]], "relaxed_in": "r²SCAN", "starting_structure": "a calculated one from the Alexandria database"}, "values": {"magnetic_order": "ferromagnetic", "kind_of_order_is_decided_in_this_method": true, "net_moment_μB_per_formula_unit": 9.77, "magnetisation_T": 2.49, "site_moments_μB": {"Fe1": 2.86, "Fe2": 2.88, "Fe3": 2.65, "Co": 1.95}, "spin_polarisation_at_fermi_level_percent": -33, "list_of_orders": [{"order": "parallel spins", "energy_meV_per_magnetic_atom": 0}, {"order": "spins opposed in 1/4 of the Fe1–Fe3 pairs at 2.45 Å, 1/4 of the Co–Fe1 pairs at 2.47 Å and none of the Fe3–Fe3 pairs at 2.81 Å", "energy_meV_per_magnetic_atom": 233}, {"order": "spins opposed in half of the Fe1–Fe3 pairs at 2.45 Å, half of the Co–Fe1 pairs at 2.47 Å and none of the Fe3–Fe3 pairs at 2.81 Å (1.5 μB on Co)", "energy_meV_per_magnetic_atom": 348}, {"order": "spins opposed in all of the Fe1–Fe3 pairs at 2.45 Å, none of the Co–Fe1 pairs at 2.47 Å and none of the Fe3–Fe3 pairs at 2.81 Å", "energy_meV_per_magnetic_atom": 380}, {"order": "Co opposed to Fe (spins opposed in none of the Fe1–Fe3 pairs at 2.45 Å, all of the Co–Fe1 pairs at 2.47 Å and none of the Fe3–Fe3 pairs at 2.81 Å) (1.2 μB on Co)", "energy_meV_per_magnetic_atom": 436}]}, "measured": ["Measured on Fe3Co (phase not stated): saturation magnetisation 2.504 T (298 K).", "Measured on Fe0.75Co0.25 (alloy, Im-3m): saturation moment per atom 2.45 μB (magnetization).", "Measured on Fe3Co (phase not stated): saturation moment per atom 2.5 μB (approximate peak value of Fe-Co alloys near this composition)."], "ground_state": {"method": "r²SCAN", "program": "dft", "energy_above_hull_meV_per_atom": 11}, "notes_on_the_results": {"notes": ["By their coarse meshes of k-points, the list's energies can be several meV off.", "The polarisation is averaged over about 0.1 eV, and is negative since it favours the minority spin.", "Another structure of this formula, one from the Materials Project in space group P4/mmm, lies 6 meV per atom below the crystal.", "This is the lowest state found from 24 collinear starts. The list's distances and energies, per Fe or Co atom, are from rougher runs with fewer k-points, on the structure relaxed from parallel spins. With the two compared states relaxed and with the full k-points, the best other state of short period lies 316 meV per Fe or Co atom higher. An order that turns over less often, as with two layers up and two down, lies closer to parallel spins, at +217 meV per Fe or Co atom with the full k-points, but isn't counted as the best other state. The list leaves out further states, from +356 up."]}}